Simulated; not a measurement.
{"formula": "V5W3", "space_group": "Cmmm", "property": "orbital make-up of the electronic states", "method": {"name": "r²SCAN, with Löwdin's projections of the states", "program": "our DFT code", "known_error": "In our tests on 61 crystals, our DFT code and VASP agreed within 0.05 eV on a centre and 1 point on a share nine times in ten, but another choice of orbitals often changes a share by 10 to 60% of itself, and typically moves a centre by 0.1 eV, or by 0.3 for an early metal's d and 0.7 for a metal's p."}, "notes": ["Our DFT code projects the states on free atoms' orbitals, made orthogonal by Löwdin's method, and our own script averages over energy, so counts and shares are approximate.", "A shell's centre is the mean energy of the middle 80% of its filled states, over all its element's atoms, and its marks are the means around their 10% and 90% points. Its count includes its share of the bonds, so a formally empty shell has one too.", "Energies are from the Fermi level, and states are counted down to −17 eV. A shell may have gaps between its marks, so its centre is a mean and needn't be a level. Weight in a distant band can pull a mark far out, and the centre too.", "Densities of states are of both spins, and are converged to about 5%, except beside narrow peaks and in dips. Those at the Fermi level are averaged over about 0.1 eV, so beside a steep edge they take in its tail.", "The rest of the states lies in shells that aren't named, such as most elements' outer s, or in no orbital, as between the atoms. Most metals' empty p shells aren't projected on, so their neighbours' counts and shares take in part of that weight.", "These states are calculated without spin–orbit coupling, which would split W 5d."], "values": {"filled_shells": {"V 3d": {"electrons_per_atom": 3.9, "centre_eV": -1.42, "lower_mark_eV": -3.4, "upper_mark_eV": -0.3}, "W 5d": {"electrons_per_atom": 5.1, "centre_eV": -2.33, "lower_mark_eV": -4.1, "upper_mark_eV": -0.7}}, "states_at_the_fermi_level_per_eV_per_atom": 1.08, "mean_states_per_eV_per_atom_in_ranges_from_the_fermi_level": {"−1.5 to 0 eV": 1.48, "−0.3 to 0 eV": 1.42, "0 to 0.3 eV": 0.87, "0 to 1.5 eV": 0.57}, "shares_at_the_fermi_level_percent": {"V 3d": 70, "W 5d": 16, "the rest": 14}, "states_at_the_fermi_level_per_eV_per_atom_of_its_element": {"V 3d": 1.22, "W 5d": 0.45}}, "structure": {"cell": {"a": 8.464, "b": 8.798, "c": 3.062}, "sites": [["V", "2a", 0, 0, 0], ["V", "4e", 0.25, 0.25, 0], ["V", "4h", 0.2497, 0, 0.5], ["W", "2b", 0.5, 0, 0], ["W", "4j", 0, 0.2452, 0.5]], "relaxed_in": "r²SCAN", "starting_structure": "a calculated one from the Alexandria database"}, "ground_state": {"method": "r²SCAN", "program": "our DFT code", "energy_above_hull_meV_per_atom": 12, "magnetic_order": "none"}, "notes_on_the_results": {"notes": ["Within 1.5 eV of the Fermi level the density of states, per eV and atom and averaged over about 0.1 eV, is highest (1.63) at −0.30 eV. It stays above half of that from −2.28 to +0.18 eV, which reaches beyond those 1.5 eV. Within 1.5 eV of the Fermi level it is lowest (0.41) at +0.70 eV."]}, "run_times": {"this_property": ["Our DFT code, r²SCAN single point with density of states (8 atoms, 432 k-points, 2,541-point k-mesh for the density of states): 20 s on 16 vCPUs (AMD EPYC)."]}}